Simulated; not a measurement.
{"formula": "Sr3Cu2Al7", "space_group": "R-3m", "property": "relaxed structure and formation energy", "method": {"name": "r²SCAN", "program": "dft", "known_error": "On alloys and other crystals with few anions or none in our tests, it missed measured formation enthalpies by 0.05 eV per atom and volumes by 1.5% on average. Its competing phases and elements may have used any of our builds. Put on one zero, their energies agreed within 0.13 meV per atom in nine of ten, but about one magnetic run in fifty ended in another state."}, "notes": ["A learned potential took the relaxation's first steps, and DFT finished it. No distortion of lower symmetry was looked for, except any that an order of spins or orbitals brings, so the crystal may be unstable against one.", "The hull is built from a list of measured and predicted phases of these elements, in the same method. Most of those were relaxed by a learned potential and then loosely by DFT, which in a few left the potential's cell as it was.", "In our tests the cohesive energies of 22 transition metals missed by 0.4 eV per atom on average, and a compound carries its elements' errors in proportion.", "The states at the Fermi level are averaged over about 0.1 eV.", "A label such as Sr1 counts that element's sites, in the structure's order.", "The formation energy is relative to fcc Sr (ferromagnetic in r²SCAN, unlike the real metal; the moments lower that metal by about 8 meV per Sr atom), fcc Cu and fcc Al.", "Our list of phases has no other structure of this formula, so none was compared."], "values": {"formation_energy_eV_per_atom": -0.294, "energy_above_hull_meV_per_atom": 26, "cohesive_energy_eV_per_atom": 3.49, "band_gap_eV": 0.0, "states_at_fermi_level_per_eV_per_atom": 0.39, "unenhanced_sommerfeld_coefficient_mJ_per_K2_per_mol_of_atoms": 0.92, "density_g_per_cm3": 3.86, "volume_Å3_per_atom": 20.72, "magnetic_order": "none", "dimensions_of_bonding": 3, "is_polar": false, "nearest_neighbours_Å": {"Cu–Al": 2.54, "Al–Al": 2.84, "Sr–Cu": 3.3, "Sr–Al": 3.36}, "neighbours": {"Sr1": "6 Cu at 3.30 Å, 12 Al at 3.47 Å and 2 Sr at 3.77 Å", "Sr2": "12 Al (3 at 3.36, 6 at 3.38 and 3 at 3.45 Å) and 4 Sr (3 at 3.53 and 1 at 3.77 Å)", "Cu": "6 Al (3 at 2.54 and 3 at 2.60 Å), 3 Sr at 3.30 Å and 3 Cu at 3.30 Å", "Al1": "6 Al at 2.94 Å and 6 Sr at 3.36 Å [icosahedron]", "Al2": "2 Cu at 2.54 and 2.60 Å, 5 Al (2 at 2.84, 2 at 2.89 and 1 at 2.94 Å) and 5 Sr (2 at 3.38, 1 at 3.45 and 2 at 3.47 Å)"}, "lowest_mixture_of_other_formulas": [{"formula": "SrAl2", "space_group": "Imma", "share_of_atoms": 0.5, "formation_energy_eV_per_atom": -0.3, "structure_is_from": "the Materials Project"}, {"formula": "SrCu2Al3", "space_group": "Cmcm", "share_of_atoms": 0.5, "formation_energy_eV_per_atom": -0.341, "structure_is_from": "OQMD"}], "energy_above_that_mixture_meV_per_atom": 26}, "structure": {"cell": {"a": 5.721, "c": 26.325}, "sites": [["Sr", "3a", 0, 0, 0], ["Sr", "6c", 0, 0, 0.1432], ["Cu", "6c", 0, 0, 0.3352], ["Al", "3b", 0, 0, 0.5], ["Al", "18h", 0.1652, 0.8348, 0.2586]], "relaxed_in": "r²SCAN", "before_relaxation": {"source": "a calculated one from the Alexandria database", "space_group": "R-3m", "cell": {"a": 5.753, "c": 26.438}, "sites": [["Sr", "3a", 0, 0, 0], ["Sr", "6c", 0, 0, 0.1426], ["Cu", "6c", 0, 0, 0.3352], ["Al", "3b", 0, 0, 0.5], ["Al", "18h", 0.1648, 0.8352, 0.2578]]}}, "notes_on_the_results": {"notes": ["The relaxed crystal is itself among the listed phases, one built by analogy with a form of Ca₃Cu₂Al₇.", "No moments survive from a start with parallel spins."]}, "run_times": {"relaxation_and_ground_state": ["The learned potential PET-MAD, first guess at the structure, which DFT may not use (12 atoms): 14 s on 4 vCPUs (AMD EPYC).", "r²SCAN single point, 4 runs (12 atoms): from 10 s (196 k-points, light settings) to 16 s (196 k-points, spin-polarised, light settings) on 4 vCPUs (AMD EPYC), summing to 49 s.", "r²SCAN relaxation (12 atoms, 196 k-points, 5 steps): 7 s on 16 vCPUs (AMD EPYC).", "r²SCAN single point with band energies (12 atoms, 196 k-points, bands at 98 k-points): 9 s on 16 vCPUs (AMD EPYC).", "Together these used 8.5 vCPU-minutes."]}}